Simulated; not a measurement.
{"layers_of": "Co", "formula": "Co", "series": "Only the coverage changes.", "face": "CoSi(100)", "about": "Part of a network of reactions for the thermal atomic layer deposition of CoSi on itself. The slab was cut from the crystal at rev-vdW-DF2's lattice (a = 4.419 Å), and is 7.5 Å thick, with its lowest 50% of atoms held and Co and Si outermost. In rev-vdW-DF2 it had the lowest surface energy, by only 1 to 3%, of 29 endings of 6 low-index faces that aren't polar, each in its smallest cell, at chemical potentials midway between those of the film's equilibria with its two neighbouring solids. In rev-vdW-DF2's tests of this slab with Cl, CO and an adatom, a finer k-mesh than the energies' moved an energy of adsorption by up to 0.008 eV (0.5%), a wider cell (where the site was the same) by 0.005 eV (0.3%), and more held layers by 0.01 eV (0.7%), where the percentages are of those energies' mean size. The clean slab has no moment in rev-vdW-DF2, but r²SCAN+rVV10 has a magnetic state that is 20 meV an atom lower, which isn't used.", "method": "Plane-wave PAW DFT in our DFT code. rev-vdW-DF2 made the structures and vibrations, from starts that learned potentials proposed, and r²SCAN+rVV10, optB88-vdW and RPBE are single points on those structures. optB88-vdW is close kin to rev-vdW-DF2, so their agreement shows little. RPBE has no dispersion, so it binds large fragments too weakly, to the slab and to each other. A star marks what is adsorbed. Energies are electronic, with no zero-point energy unless they say so. PET-MAD ran with D3 dispersion. The slab is Co48Si48, with its lowest 48 atoms held, in a cell of 1.17 nm² by 22.5 Å, with a dipole correction. Its k-mesh is 2×2 shifted for structures and 3×3 for energies, which are extrapolated from a Gaussian smearing of 0.2 eV. Each energy had a search for lower electronic states. rev-vdW-DF2's also tested for a magnet, and the other methods have spin only where it found one. Each layer is the lowest that was found with every copy whole and touching the slab, and with no atom of the slab over about 1.8 Å from its site. It has to repeat with the cell, so an order that doesn't fit is missed. Copies may not come within bonding distance, of about 1.25 single bonds, except by metal, Si or B atoms, or as bare P. Nothing here tests a layer against breaking up, or against a compound of the film.", "known_errors": ["Against 9 binding energies of H, O and small molecules on Ru, Rh and Ir, derived from measurements, the mean absolute error was 0.33 eV (29% of the mean size) in rev-vdW-DF2, 0.49 (43%) in r²SCAN+rVV10, 0.33 (29%) in optB88-vdW and 0.29 (25%) in RPBE. In rev-vdW-DF2, all of them were too strong. RPBE's error is mostly that of NH₃ and two alkanes, which it binds too weakly or not at all. In rev-vdW-DF2, 7 differences between them of over 0.2 eV (0.61 on average) were 25% off, and 100% had the right sign. So rev-vdW-DF2 missed our pass mark (0.2 eV and 25%, with differences under 50% off and 85% right in sign). Trends between faces are barely tested. No measured case had a halogen, a precursor or a large ligand, or was on Mo or a compound.", "Against the 7 densest layers seen in vacuum on Ru and Rh, the mean absolute error was 0.10 of a layer (17% of the mean size) in rev-vdW-DF2, 0.14 (23%) in r²SCAN+rVV10, 0.10 (17%) in optB88-vdW and 0.08 (14%) in RPBE. Ours end where one more molecule binds by under 30 kT, partly at assumed temperatures, and Cl's and Br's were 56% and 31% too dense in rev-vdW-DF2, though slow sticking may limit the measured ones. Against 2 measured falls of binding with coverage on Ru, the mean absolute error was 0.18 eV (41% of the mean size) in rev-vdW-DF2, 0.15 (34%) in r²SCAN+rVV10, 0.18 (40%) in optB88-vdW and 0.07 (16%) in RPBE. So rev-vdW-DF2 met our pass mark (20% in the layers, and 0.2 eV and 50% in the falls). No measured case was of a large ligand, or on Mo or a compound.", "For 42 random fragments and faces, a search twice as long from another seed differed by 0.010 eV a copy on average over 216 counts (4% of their mean change with coverage), and 0.24 at worst, where no atom of the slab had moved by over 0.8 Å. Where one had, it was 0.037 eV a copy on average over 69 counts (11% of their mean change with coverage), and 0.23 at worst.", "In 54 random cases with no spin in the narrower cells, VASP's r²SCAN+rVV10 gave the changes in a copy's mean energy with coverage within 0.011 eV of this program's on average (2.4% of their mean size), and 0.05 eV at worst."], "search": "At each count the learned potential PET-MAD began 64 to 112 relaxations, of ordered and random arrangements and of changes to the lowest. Another learned potential also ranked the lowest, with short anneals. DFT relaxed up to 4 of each count, and a lower one may exist.", "reaction": "Co(solid) → Co*", "how_to_read": "A further copy's energy is the mean for those added since the row before. Structures have z from the clean slab's highest atom. Only the last listed copy vibrates, with everything else still, and it needn't be a typical one.", "clean_face_in_rev-vdW-DF2": {"sides_Å": [[12.5, 0.0], [-3.12, 9.37]], "repeats_of_its_smallest_cell": 6, "work_function_eV": 4.79, "highest_atoms_Å": "Si 7.82 3.70 -2.17; Si 10.94 0.57 -2.17; Si 1.57 3.70 -2.17; Si 4.69 0.57 -2.17; Si 4.69 6.82 -2.17; Si -1.56 6.82 -2.17; Co 5.61 4.66 -2.16; Co 8.74 1.54 -2.16; Co -0.64 4.66 -2.16; Co 2.48 1.54 -2.16; Co 2.48 7.79 -2.16; Co 8.73 7.79 -2.16; Co 4.73 2.49 -0.87; Co 4.74 8.74 -0.87; Co 10.98 2.49 -0.86; Co -1.52 8.74 -0.87; Co 1.61 5.62 -0.87; Co 7.86 5.61 -0.87; Si 6.86 1.55 -0.64; Si 6.86 7.79 -0.64; Si 0.61 1.55 -0.64; Si 0.61 7.80 -0.64; Si 3.73 4.67 -0.64; Si 9.98 4.67 -0.64; Si 6.35 4.07 0.00; Si 9.47 0.95 0.00; Si 0.10 4.08 0.00; Si 3.22 0.95 0.00; Si 3.22 7.20 0.00; Si 9.47 7.20 0.00; Co 8.46 3.07 -0.07; Co 8.46 9.32 -0.07; Co 2.21 3.08 -0.07; Co 2.21 9.33 -0.07; Co 5.34 6.20 -0.07; Co -0.91 6.20 -0.07"}, "layers": [{"copies": 1, "per_nm²": 0.9, "each_further_copy_eV": {"rev-vdW-DF2": 1.12, "optB88-vdW": 1.08, "RPBE": 0.96, "range": "0.16 eV, 15% of their mean size (0.04 eV without RPBE)", "signs": "agree"}, "in_rev-vdW-DF2": {"copies_by_their_bonds": {"Co to 3 Co and 2 Si": 1}, "bonds_to_the_slab_Å": {"Co–Co": "2.45 to 2.63", "Co–Si": "2.16 to 2.20"}, "mean_bader_charge_e": -0.26, "work_function_eV": 4.65, "moment_of_the_cell_μB": 1.8, "largest_move_of_a_slab_atom_Å": 0.22, "the_last_copy's_wavenumbers_cm-1": "88 187 230", "structure_Å": "Co 3.07 5.37 1.05"}}, {"copies": 6, "per_nm²": 5.1, "mean_of_all_copies_eV": {"rev-vdW-DF2": 0.74, "optB88-vdW": 0.72, "RPBE": 0.67}, "in_rev-vdW-DF2": {"copies_by_their_bonds": {"Co to 2 Co and 2 Si": 3, "Co to 2 Co and 3 Si": 1, "Co to 3 Co and 3 Si": 1, "Co to 3 Co and 2 Si": 1}, "bonds_to_the_slab_Å": {"Co–Co": "2.41 to 2.70", "Co–Si": "2.20 to 2.53"}, "to_the_nearest_other_copy_Å": "2.22 to 2.34", "contacts_of_bonding_length_between_copies": {"Co–Co": 5}, "mean_bader_charge_e": -0.13, "work_function_eV": 4.78, "moment_of_the_cell_μB": 10.39, "largest_move_of_a_slab_atom_Å": 1.26, "the_last_copy_is_bonded": "Co to 2 Co and 2 Si", "the_last_copy's_wavenumbers_cm-1": "131 177 237", "structure_Å": "Co 10.71 3.75 1.18; Co -0.07 2.16 1.15; Co 9.06 5.31 1.15; Co 7.63 0.92 1.10; Co 6.13 8.78 1.03; Co 7.44 6.94 1.15"}}, {"copies": 9, "per_nm²": 7.7, "mean_of_all_copies_eV": {"rev-vdW-DF2": 0.69, "optB88-vdW": 0.65, "RPBE": 0.62}, "in_rev-vdW-DF2": {"copies_by_their_bonds": {"Co to 3 Co and 3 Si": 8, "Co to 2 Co and 2 Si": 1}, "bonds_to_the_slab_Å": {"Co–Co": "2.34 to 2.79", "Co–Si": "2.19 to 2.65"}, "to_the_nearest_other_copy_Å": "2.21 to 2.35", "contacts_of_bonding_length_between_copies": {"Co–Co": 7}, "mean_bader_charge_e": -0.1, "work_function_eV": 4.84, "moment_of_the_cell_μB": 16.28, "largest_move_of_a_slab_atom_Å": 1.3, "the_last_copy_is_bonded": "Co to 3 Co and 3 Si", "the_last_copy's_wavenumbers_cm-1": "159 186 242", "structure_Å": "Co 7.74 6.98 1.10; Co -0.24 2.69 0.94; Co 6.25 2.26 1.16; Co 9.35 5.46 1.12; Co 3.00 5.35 1.19; Co 1.31 0.93 1.12; Co 4.68 3.82 1.05; Co 1.30 6.99 1.20; Co -0.21 8.70 1.14"}}, {"copies": 12, "per_nm²": 10.2, "mean_of_all_copies_eV": {"rev-vdW-DF2": 0.62, "optB88-vdW": 0.58, "RPBE": 0.59}, "in_rev-vdW-DF2": {"copies_by_their_bonds": {"Co to 3 Co and 3 Si": 12}, "bonds_to_the_slab_Å": {"Co–Co": "2.50 to 2.69", "Co–Si": "2.26 to 2.56"}, "to_the_nearest_other_copy_Å": "2.20", "contacts_of_bonding_length_between_copies": {"Co–Co": 12}, "mean_bader_charge_e": -0.1, "work_function_eV": 5.02, "moment_of_the_cell_μB": 20.11, "largest_move_of_a_slab_atom_Å": 1.26, "the_last_copy's_wavenumbers_cm-1": "135 170 276", "structure_Å": "Co 1.49 7.02 1.10; Co -0.06 2.36 1.14; Co 6.19 2.36 1.14; Co 9.32 5.49 1.14; Co 3.07 5.49 1.14; Co 10.87 3.89 1.10; Co 7.74 0.77 1.10; Co 6.19 8.61 1.14; Co 4.61 3.89 1.10; Co -0.06 8.61 1.14; Co 1.49 0.77 1.10; Co 7.74 7.02 1.10"}}, {"copies": 15, "per_nm²": 12.8, "mean_of_all_copies_eV": {"rev-vdW-DF2": 0.54, "optB88-vdW": 0.54, "RPBE": 0.48}, "in_rev-vdW-DF2": {"copies_by_their_bonds": {"Co to 1 Co and 1 Si": 5, "Co to 3 Co and 2 Si": 4, "Co to 2 Co and 3 Si": 4, "Co to 2 Co and 2 Si": 2}, "bonds_to_the_slab_Å": {"Co–Co": "2.34 to 2.79", "Co–Si": "2.19 to 2.82"}, "to_the_nearest_other_copy_Å": "2.31 to 2.41", "contacts_of_bonding_length_between_copies": {"Co–Co": 30}, "mean_bader_charge_e": -0.09, "work_function_eV": 4.84, "moment_of_the_cell_μB": 24.98, "largest_move_of_a_slab_atom_Å": 0.34, "the_last_copy_is_bonded": "Co to 1 Co and 1 Si", "the_last_copy's_wavenumbers_cm-1": "128 156 205", "structure_Å": "Co 7.18 0.04 1.53; Co 9.20 5.28 1.19; Co 0.96 6.08 1.38; Co 6.23 8.58 1.24; Co 3.20 5.33 1.28; Co 4.14 3.05 1.43; Co 0.13 8.36 1.23; Co 4.69 0.82 2.11; Co 6.37 2.27 1.27; Co 7.21 6.44 1.41; Co 4.64 7.13 2.15; Co 2.35 7.86 2.03; Co 5.47 4.92 2.07; Co -2.02 3.36 1.28; Co 8.60 1.89 2.01"}}, {"copies": 18, "per_nm²": 15.4, "each_further_copy_eV": {"rev-vdW-DF2": 0.23, "optB88-vdW": 0.24, "RPBE": 0.21, "range": "0.03 eV, 13% of their mean size (0.01 eV without RPBE)", "signs": "agree"}, "mean_of_all_copies_eV": {"rev-vdW-DF2": 0.49, "optB88-vdW": 0.49, "RPBE": 0.43}, "in_rev-vdW-DF2": {"copies_by_their_bonds": {"Co to 1 Co and 1 Si": 8, "Co to 2 Co and 2 Si": 4, "Co to 2 Co and 3 Si": 3, "Co to 3 Co and 2 Si": 2, "Co to 2 Co and 1 Si": 1}, "bonds_to_the_slab_Å": {"Co–Co": "2.31 to 2.80", "Co–Si": "2.19 to 2.83"}, "to_the_nearest_other_copy_Å": "2.28 to 2.44", "contacts_of_bonding_length_between_copies": {"Co–Co": 43}, "mean_bader_charge_e": -0.08, "work_function_eV": 4.88, "moment_of_the_cell_μB": 30.32, "largest_move_of_a_slab_atom_Å": 0.33, "the_last_copy_is_bonded": "Co to 1 Co and 1 Si", "the_last_copy's_wavenumbers_cm-1": "139 180 194", "structure_Å": "Co 1.75 4.12 1.95; Co 1.02 6.28 1.43; Co 4.12 3.29 1.39; Co 2.20 8.09 2.15; Co -0.72 4.76 2.04; Co 7.16 -0.08 1.47; Co 0.18 2.26 1.30; Co 0.03 8.55 1.29; Co 6.23 8.66 1.29; Co 6.35 2.16 1.22; Co 4.62 0.96 2.12; Co -1.57 7.06 2.13; Co 10.41 2.98 1.43; Co 9.54 5.23 1.27; Co 10.98 0.81 2.16; Co 0.84 -0.10 1.59; Co 8.56 1.71 2.07; Co 2.38 1.72 2.04"}}, {"copies": 21, "per_nm²": 17.9, "each_further_copy_eV": {"rev-vdW-DF2": -0.11, "optB88-vdW": -0.08, "RPBE": -0.14, "range": "0.06 eV, 55% of their mean size (0.03 eV without RPBE)", "signs": "agree"}, "mean_of_all_copies_eV": {"rev-vdW-DF2": 0.41, "optB88-vdW": 0.41, "RPBE": 0.35}, "in_rev-vdW-DF2": {"copies_by_their_bonds": {"Co to 1 Co and 1 Si": 10, "Co to 3 Co and 2 Si": 5, "Co to 2 Co and 3 Si": 3, "Co to 2 Co and 2 Si": 2, "Co to 2 Co and 1 Si": 1}, "bonds_to_the_slab_Å": {"Co–Co": "2.39 to 2.80", "Co–Si": "2.22 to 2.87"}, "to_the_nearest_other_copy_Å": "2.28 to 2.43", "contacts_of_bonding_length_between_copies": {"Co–Co": 56}, "mean_bader_charge_e": -0.07, "work_function_eV": 4.93, "moment_of_the_cell_μB": 35.99, "largest_move_of_a_slab_atom_Å": 0.32, "the_last_copy_is_bonded": "Co to 1 Co and 1 Si", "the_last_copy's_wavenumbers_cm-1": "149 179 186", "structure_Å": "Co 3.18 5.37 1.31; Co 1.43 4.02 2.21; Co 0.99 0.09 1.48; Co 7.77 3.87 2.21; Co 4.69 7.00 2.19; Co 0.06 2.29 1.34; Co 0.05 8.42 1.24; Co 0.93 6.18 1.51; Co 7.25 -0.16 1.43; Co 7.10 6.15 1.59; Co 8.57 1.61 2.11; Co 2.30 7.93 2.08; Co -0.89 4.81 2.13; Co 9.38 5.37 1.32; Co 10.29 3.05 1.52; Co 6.37 8.46 1.33; Co 10.94 0.80 2.21; Co 6.31 2.16 1.30; Co 8.65 7.90 2.10; Co 5.38 4.62 2.04; Co -1.59 7.07 2.20"}}, {"copies": 24, "per_nm²": 20.5, "each_further_copy_eV": {"rev-vdW-DF2": -0.28, "optB88-vdW": -0.23, "RPBE": -0.25, "range": "0.05 eV, 20% of their mean size (0.05 eV without RPBE)", "signs": "agree"}, "mean_of_all_copies_eV": {"rev-vdW-DF2": 0.32, "optB88-vdW": 0.33, "RPBE": 0.28}, "in_rev-vdW-DF2": {"copies_by_their_bonds": {"Co to 1 Co and 1 Si": 12, "Co to 2 Co and 3 Si": 6, "Co to 3 Co and 2 Si": 6}, "bonds_to_the_slab_Å": {"Co–Co": "2.41 to 2.78", "Co–Si": "2.29 to 2.86"}, "to_the_nearest_other_copy_Å": "2.29 to 2.36", "contacts_of_bonding_length_between_copies": {"Co–Co": 72}, "mean_bader_charge_e": -0.06, "work_function_eV": 5.01, "moment_of_the_cell_μB": 41.32, "largest_move_of_a_slab_atom_Å": 0.14, "the_last_copy_is_bonded": "Co to 2 Co and 3 Si", "the_last_copy's_wavenumbers_cm-1": "151 177 236", "structure_Å": "Co -0.76 4.74 2.16; Co 2.36 1.61 2.16; Co 4.06 3.06 1.52; Co 10.31 3.06 1.52; Co 2.36 7.86 2.16; Co 5.48 4.74 2.16; Co 0.94 -0.07 1.52; Co 4.70 7.03 2.24; Co 4.70 0.78 2.24; Co -1.55 7.03 2.23; Co 10.95 0.78 2.23; Co 0.08 8.48 1.34; Co 9.45 5.35 1.34; Co 6.33 2.23 1.34; Co 8.61 1.61 2.16; Co 7.83 3.90 2.24; Co 8.61 7.86 2.16; Co 7.19 -0.07 1.52; Co 7.19 6.18 1.52; Co 6.33 8.48 1.34; Co 3.20 5.35 1.34; Co 1.58 3.90 2.23; Co 0.08 2.23 1.34; Co 0.94 6.18 1.52"}}, {"copies": 27, "per_nm²": 23.0, "each_further_copy_eV": {"rev-vdW-DF2": 1.11, "optB88-vdW": 1.09, "RPBE": 1.29, "range": "0.20 eV, 17% of their mean size (0.02 eV without RPBE)", "signs": "agree"}, "mean_of_all_copies_eV": {"rev-vdW-DF2": 0.41, "optB88-vdW": 0.41, "RPBE": 0.39}, "in_rev-vdW-DF2": {"copies_by_their_bonds": {"Co to 1 Co": 7, "Co to 2 Co and 2 Si": 5, "Co to 1 Si": 4, "Co to 1 Co and 2 Si": 4, "Co to 2 Co and 3 Si": 2, "Co to 2 Co and 1 Si": 2, "Co to 1 Co and 1 Si": 2, "Co to 3 Co and 2 Si": 1}, "bonds_to_the_slab_Å": {"Co–Co": "2.31 to 2.79", "Co–Si": "2.20 to 2.87"}, "to_the_nearest_other_copy_Å": "2.22 to 2.38", "contacts_of_bonding_length_between_copies": {"Co–Co": 81}, "mean_bader_charge_e": -0.05, "work_function_eV": 5.0, "moment_of_the_cell_μB": 44.77, "largest_move_of_a_slab_atom_Å": 0.29, "the_last_copy_is_bonded": "Co to 2 Co and 2 Si", "the_last_copy's_wavenumbers_cm-1": "149 230 290", "structure_Å": "Co 9.81 1.05 2.55; Co 8.42 2.93 2.39; Co 6.18 8.46 1.27; Co 5.65 0.49 2.56; Co 10.54 3.05 1.46; Co 1.64 7.59 1.75; Co 6.97 4.65 2.49; Co 4.04 2.16 1.72; Co 8.22 8.62 2.39; Co 5.36 6.48 2.52; Co 12.00 1.30 1.65; Co 9.15 4.99 1.31; Co 4.80 4.34 1.75; Co 3.36 -0.01 2.15; Co 3.11 5.75 1.41; Co 7.44 6.57 1.40; Co -1.38 5.03 2.53; Co 0.15 3.32 2.63; Co -2.02 8.79 1.49; Co -0.56 7.17 2.35; Co 2.53 3.78 2.53; Co 9.60 6.84 2.59; Co 1.70 1.65 1.95; Co 0.86 5.32 1.71; Co 3.92 8.08 1.83; Co 7.72 0.84 1.39; Co 6.26 2.52 1.36"}}], "denser_layers": "With 28 copies DFT's relaxations left no such layer: a copy rose out of contact with the slab (4 starts). So the last row is where the search ended, and a real layer may saturate before or after it.", "unevenness": "In rev-vdW-DF2 these counts lie above patches of a thinner and a denser layer: 6 (2.54 eV a cell), 9 (3.36 eV a cell), 12 (3.65 eV a cell), 15 (3.35 eV a cell), 18 (3.09 eV a cell), 21 (1.80 eV a cell). Either the copies gather into islands, or the denser layer rebuilds the face, or the cell or the search missed a lower arrangement.", "lower_structures": ["In rev-vdW-DF2, with 18 in the cell, a start in which one of the slab's atoms left its site ended 0.36 eV a cell lower, so that layer is at best metastable."], "whether_the_methods_agree_on_further_copies": {"margin_eV": 0.05, "on_each_member's_sign": {"agree": 5, "disagree": 0}, "on_each_pair's_order": {"agree": 9, "disagree": 0, "too_close_to_tell": 1}}, "doubts": ["Some of these results are doubtful; see the notes after them."], "notes_on_the_results": {"doubts": ["The layer of 1 has a moment, but r²SCAN+rVV10 would make the whole slab a magnet. So that method ran without spin, and its energy includes rev-vdW-DF2's change with spin, of -0.08 eV.", "The layer of 6 has a moment, but r²SCAN+rVV10 would make the whole slab a magnet. So that method ran without spin, and its energy includes rev-vdW-DF2's change with spin, of -0.88 eV.", "The layer of 9 has a moment, but r²SCAN+rVV10 would make the whole slab a magnet. So that method ran without spin, and its energy includes rev-vdW-DF2's change with spin, of -1.41 eV.", "The layer of 9 has a moment in RPBE that differs from rev-vdW-DF2's by over 2 μB, so that energy may include the slab's own magnetism.", "The layer of 12 has a moment, but r²SCAN+rVV10 would make the whole slab a magnet. So that method ran without spin, and its energy includes rev-vdW-DF2's change with spin, of -1.77 eV.", "The layer of 12 has a moment in RPBE that differs from rev-vdW-DF2's by over 2 μB, so that energy may include the slab's own magnetism.", "The layer of 15 has a moment, but r²SCAN+rVV10 would make the whole slab a magnet. So that method ran without spin, and its energy includes rev-vdW-DF2's change with spin, of -2.97 eV.", "The layer of 18 has a moment, but r²SCAN+rVV10 would make the whole slab a magnet. So that method ran without spin, and its energy includes rev-vdW-DF2's change with spin, of -3.52 eV.", "The layer of 21 has a moment, but r²SCAN+rVV10 would make the whole slab a magnet. So that method ran without spin, and its energy includes rev-vdW-DF2's change with spin, of -4.35 eV.", "The layer of 24 has a moment, but r²SCAN+rVV10 would make the whole slab a magnet. So that method ran without spin, and its energy includes rev-vdW-DF2's change with spin, of -4.89 eV.", "The layer of 27 has a moment, but r²SCAN+rVV10 would make the whole slab a magnet. So that method ran without spin, and its energy includes rev-vdW-DF2's change with spin, of -5.79 eV.", "The solid metal has r²SCAN+rVV10's own change with spin, which is larger than rev-vdW-DF2's. So no energy against it is given in that method where the surface takes rev-vdW-DF2's.", "With 6, 9, 12 in the cell, atoms of the slab move by up to 1.3 Å, which the listed structures don't show. So those energies include a lifting of atoms or a rebuilding of the face, which wasn't searched for itself. They can lie several eV a cell above the lowest, so no further copy's energy is listed between such a row and the next."]}, "run_times": ["a search for a fragment's layers with the learned potential PET-MAD (124 atoms): 4,373 s on 16 vCPUs (AMD EPYC).", "anneals by molecular dynamics, and relaxations with a learned potential, and not DFT, 10 runs (97 to 124 atoms): 99 to 167 s each on one shared H100.", "relaxations with a learned potential, and not DFT, 10 runs (97 to 124 atoms): 1 to 3 s each on one shared H100.", "rev-vdW-DF2 relaxation of a slab in our DFT code, 38 runs (96 to 124 atoms): 26 to 1,226 s each on 16 vCPUs (AMD EPYC, Intel Xeon).", "rev-vdW-DF2 single point on a slab in our DFT code, with a search for lower electronic states, 12 runs (96 to 123 atoms): 20 to 508 s each on 16 vCPUs (AMD EPYC).", "r²SCAN+rVV10 single point on a slab in our DFT code, with a search for lower electronic states, 10 runs (96 to 123 atoms): 140 to 321 s each on 16 vCPUs (AMD EPYC, Intel Xeon).", "optB88-vdW single point on a slab in our DFT code, with a search for lower electronic states, 2 runs (96 to 97 atoms): 38 to 1,068 s each on 16 vCPUs (AMD EPYC).", "RPBE single point on a slab in our DFT code, with a search for lower electronic states, 2 runs (96 to 97 atoms): 33 to 1,116 s each on 16 vCPUs (AMD EPYC).", "rev-vdW-DF2 force constants of an adsorbate by finite differences in our DFT code, 9 runs (97 to 123 atoms): 236 to 474 s each on 16 vCPUs (AMD EPYC).", "rev-vdW-DF2 single point on a slab in our DFT code, with a search for lower electronic states, 8 runs (102 to 123 atoms): 230 to 327 s each on 32 vCPUs (AMD EPYC).", "optB88-vdW single point on a slab in our DFT code, with a search for lower electronic states, 8 runs (102 to 123 atoms): 248 to 516 s each on 32 vCPUs (AMD EPYC).", "RPBE single point on a slab in our DFT code, with a search for lower electronic states, 8 runs (102 to 123 atoms): 311 to 1,081 s each on 32 vCPUs (AMD EPYC)."]}